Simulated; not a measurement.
{"formula": "NiZrF6", "space_group": "R-3", "property": "orbital make-up of the electronic states", "method": {"name": "r²SCAN+U (U = 2.4 eV on Ni), with Löwdin's projections of the states", "program": "our DFT code", "known_error": "In our tests on eleven compounds of Cr to Ni, VASP's U, which acts on other orbitals than our DFT code's, gave the d states 1 to 9 points more of the valence edge, in one made the lowest empty state another band's, and moved the d states' centre up by up to 0.4 eV and the anion's p down by up to 0.6 in the five where those were compared, while another choice of orbitals often changes a share by 10 to 60% of itself."}, "notes": ["Our DFT code projects the states on free atoms' orbitals, made orthogonal by Löwdin's method, and our own script averages over energy, so counts and shares are approximate.", "A shell's centre is the mean energy of the middle 80% of its filled states, over all its element's atoms, and its marks are the means around their 10% and 90% points. Its count includes its share of the bonds, so a formally empty shell has one too.", "What a shell has below the lowest energy that is counted, as in the 2s bands of N, O and F, is left out, so its count can be short.", "Energies are from the valence-band top, and states are counted down to −12 eV. A shell may have gaps between its marks, so its centre is a mean and needn't be a level. Weight in a distant band can pull a mark far out, and the centre too.", "The U lowers the filled states of the shell that it acts on and raises the empty ones, so these figures depend on its size.", "The shares of the highest filled and the lowest empty state are means over any states that are degenerate with them. Those within 0.3 eV can differ, since a flatter band nearby can outweigh that state.", "The rest of the states lies in shells that aren't named, such as most elements' outer s, or in no orbital, as between the atoms. Most metals' empty p shells aren't projected on, so their neighbours' counts and shares take in part of that weight.", "The remaining notes are on the crystal's structure and ground state.", "In our tests on five chlorides and bromides, the gap in r²SCAN with a U was up to 1.5 eV too narrow. We have tested no fluoride, whose gap may be several eV too narrow.", "r²SCAN+U can choose the wrong magnetic order, or give one to a crystal that really has none."], "values": {"filled_shells": {"Ni 3d": {"electrons_per_atom": 8.1, "centre_eV": -1.29, "lower_mark_eV": -4.4, "upper_mark_eV": -0.1}, "Zr 4d": {"electrons_per_atom": 1.5, "centre_eV": -3.74, "lower_mark_eV": -5.2, "upper_mark_eV": -2.1}, "F 2p": {"electrons_per_atom": 5.6, "centre_eV": -2.79, "lower_mark_eV": -4.5, "upper_mark_eV": -1.5}}, "shares_within_0.3_eV_of_the_valence_band_top_percent": {"Ni 3d": 81, "F 2p": 18, "Zr 4d": 1}, "shares_within_0.3_eV_of_the_conduction_band_bottom_percent": {"Ni 3d": 79, "Zr 4d": 12, "F 2p": 6, "the rest": 3}, "shares_of_the_highest_filled_state_percent": {"Ni 3d": 77, "F 2p": 23}, "shares_of_the_lowest_empty_state_percent": {"Ni 3d": 77, "Zr 4d": 15, "F 2p": 5, "the rest": 3}}, "structure": {"cell": {"a": 5.345, "c": 13.961}, "sites": [["Ni", "3a", 0, 0, 0], ["Zr", "3b", 0, 0, 0.5], ["F", "18f", 0.0022, 0.4003, 0.7499]], "relaxed_in": "r²SCAN+U (U = 2.4 eV on Ni)", "starting_structure": "a guess, made by putting other elements into another crystal's structure, and relaxing or resizing it with learned potentials"}, "ground_state": {"method": "r²SCAN+U", "program": "our DFT code", "energy_above_hull_meV_per_atom": 19, "magnetic_order": "antiferromagnetic"}, "run_times": {"this_property": ["Our DFT code, r²SCAN+U single point with density of states (16 atoms, 108 k-points, 1,008-point k-mesh for the density of states, spin-polarised): 62 s on 16 vCPUs (AMD EPYC)."]}}